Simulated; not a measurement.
{"formula": "La2FeCrO6", "space_group": "P2_1/c", "property": "phonon spectrum", "method": {"name": "harmonic phonons by finite displacements in r²SCAN+U", "program": "The DFT code for the forces and phonopy 4.13 for the interpolation, with our own scripts for the force constants and sums", "known_error": "In our tests of r²SCAN on magnetic insulators, mostly with a U, the highest optical frequency at Γ, without any longitudinal shift, was typically 1% from the measured one and at worst 35% (17 crystals), and the entropy, which lacks the spins' part, up to 22% too low (4)."}, "notes": ["The force constants are from frozen waves at 8 distinct wavevectors, on a superlattice that is at least 11 Å across.", "The LO–TO splitting is from Born charges and ε∞ found by perturbation theory with PBEsol+U, on the crystal as relaxed in PBEsol+U, with a U of 2.8 eV on Cr and 3.5 eV on Fe, so the longitudinal modes and the highest frequency are less sure than the rest.", "The sums over the modes are given whether or not the crystal survives to each temperature, and leave out anharmonicity, thermal expansion and the spins' part.", "The forces are those of its calculated ferrimagnetic order at 0 K.", "An instability between the calculated wavevectors could be missed, as could a weak one to a uniform strain.", "The Debye temperature is that of a Debye spectrum with the same mean frequency, and can lie far from the usual one, which rests on the sound waves.", "The dispersion's lines are in the reciprocal axes of the conventional cell, and run from Γ up to the wave that doubles the primitive cell. A point with * is interpolated, which is least sure for the lowest branches, and can make a real mode imaginary. At ζ = 0 the longitudinal modes have their shift for that direction.", "Wavevectors q are in the reciprocal axes of the conventional cell.", "The remaining notes are on the crystal's structure and ground state.", "In our tests on oxides, the gap in r²SCAN with a U missed measured ones by 0.5 eV on average, and was about as often too wide as too narrow.", "r²SCAN+U can choose the wrong magnetic order, or give one to a crystal that really has none."], "structure": {"cell": {"a": 5.539, "b": 5.546, "c": 9.59, "beta": 125.31}, "sites": [["La", "4e", 0.2438, 0.0298, 0.7501], ["Fe", "2a", 0, 0, 0], ["Cr", "2d", 0.5, 0, 0.5], ["O", "4e", 0.1805, 0.2153, 0.4605], ["O", "4e", 0.2454, 0.7194, 0.4605], ["O", "4e", 0.3262, 0.0137, 0.2522]], "relaxed_in": "r²SCAN+U (U = 2.5 eV on Fe and 1 eV on Cr)", "starting_structure": "a calculated one from the Materials Project"}, "values": {"has_imaginary_modes": false, "highest_frequency_cm-1": 694, "optical_frequencies_at_gamma_cm-1": [82, 85, 103, 113, 118, 130, 136, 139, 140, 158, 162, 163, 169, 177, 179, 181, 182, 223, 248, 253, 266, 269, 273, 276, 284, 296, 297, 308, 309, 311, 322, 325, 342, 355, 362, 367, 376, 382, 401, 413, 415, 418, 422, 483, 485, 510, 514, 515, 518, 525, 533, 533, 539, 551, 631, 672, 694], "frequencies_at_zone_boundary_cm-1": {"q = (0, 0, 1/2)": [66, 66, 72, 72, 113, 113, 118, 118, 125, 125, 129, 129, 154, 154, 173, 173, 181, 181, 200, 200, 222, 222, 265, 265, 270, 270, 288, 288, 296, 296, 306, 306, 320, 320, 334, 334, 361, 361, 373, 373, 401, 401, 418, 418, 461, 461, 477, 477, 513, 513, 520, 520, 525, 525, 544, 544, 643, 643, 687, 687], "q = (1/2, 1/2, 1/2)": [73, 73, 84, 84, 100, 100, 108, 108, 111, 111, 140, 140, 177, 177, 187, 187, 209, 209, 225, 225, 255, 255, 261, 261, 270, 270, 278, 278, 296, 296, 305, 305, 329, 329, 336, 336, 354, 354, 357, 357, 395, 395, 409, 409, 482, 482, 486, 486, 517, 517, 525, 525, 529, 529, 545, 545, 635, 635, 669, 669], "q = (1/2, 0, 1/2)": [81, 81, 86, 86, 96, 96, 111, 111, 124, 124, 133, 133, 176, 176, 180, 180, 203, 203, 207, 207, 224, 224, 239, 239, 265, 265, 279, 279, 292, 292, 298, 298, 323, 323, 351, 351, 362, 362, 375, 375, 387, 387, 397, 397, 478, 478, 492, 492, 510, 510, 527, 527, 532, 532, 538, 538, 665, 665, 679, 679], "q = (1/2, 1/2, 0)": [82, 82, 84, 84, 99, 99, 102, 102, 121, 121, 134, 134, 192, 192, 202, 202, 217, 217, 224, 224, 232, 232, 239, 239, 270, 270, 282, 282, 291, 291, 311, 311, 330, 330, 344, 344, 348, 348, 378, 378, 388, 388, 401, 401, 480, 480, 487, 487, 516, 516, 524, 524, 533, 533, 540, 540, 657, 657, 663, 663], "q = (1/2, 0, 0)": [83, 90, 91, 93, 98, 105, 105, 110, 113, 115, 121, 128, 174, 176, 189, 190, 196, 205, 208, 218, 229, 233, 234, 250, 250, 257, 276, 281, 281, 297, 299, 311, 322, 336, 342, 344, 354, 355, 373, 380, 384, 386, 396, 398, 472, 481, 499, 500, 500, 503, 521, 522, 534, 540, 540, 544, 676, 676, 677, 679], "q = (0, 1/2, 0)": [84, 84, 88, 88, 100, 100, 115, 115, 124, 124, 129, 129, 179, 179, 198, 198, 203, 203, 210, 210, 223, 223, 266, 266, 273, 273, 283, 283, 291, 291, 314, 314, 330, 330, 338, 338, 357, 357, 385, 385, 394, 394, 401, 401, 461, 461, 485, 485, 508, 508, 515, 515, 528, 528, 550, 550, 660, 660, 675, 675], "q = (0, 1/2, 1/2)": [84, 84, 91, 91, 98, 98, 103, 103, 118, 118, 131, 131, 190, 190, 191, 191, 205, 205, 207, 207, 246, 246, 267, 267, 271, 271, 276, 276, 291, 291, 311, 311, 322, 322, 348, 348, 360, 360, 379, 379, 390, 390, 402, 402, 471, 471, 478, 478, 500, 500, 509, 509, 539, 539, 549, 549, 672, 672, 675, 675]}, "dispersion_cm-1": {"(ζ, 0, 0)": {"ζ = 0": [0, 0, 0, 82, 85, 103, 113, 118, 130, 136, 139, 140, 158, 163, 163, 177, 179, 181, 182, 197, 223, 248, 253, 266, 269, 273, 281, 296, 297, 304, 308, 309, 321, 325, 337, 342, 355, 362, 367, 378, 401, 413, 415, 418, 422, 477, 483, 485, 510, 514, 515, 519, 525, 533, 539, 539, 631, 638, 672, 694], "ζ = 1/4*": [62, 63, 83, 89, 97, 105, 113, 118, 123, 130, 134, 135, 164, 171, 172, 178, 183, 189, 195, 209, 229, 229, 243, 244, 264, 276, 280, 285, 292, 303, 308, 316, 322, 324, 334, 353, 354, 355, 372, 378, 389, 398, 406, 407, 461, 476, 489, 495, 504, 511, 513, 530, 530, 534, 537, 539, 651, 654, 677, 692], "ζ = 1/2": [83, 90, 91, 93, 98, 105, 105, 110, 113, 115, 121, 128, 174, 176, 189, 190, 196, 205, 208, 218, 229, 233, 234, 250, 250, 257, 276, 281, 281, 297, 299, 311, 322, 336, 342, 344, 354, 355, 373, 380, 384, 386, 396, 398, 472, 481, 499, 500, 500, 503, 521, 522, 534, 540, 540, 544, 676, 676, 677, 679]}, "(0, ζ, 0)": {"ζ = 0": [0, 0, 0, 82, 85, 103, 113, 120, 130, 136, 139, 140, 162, 163, 169, 177, 178, 181, 182, 195, 225, 248, 253, 266, 271, 276, 284, 284, 297, 308, 309, 311, 322, 325, 335, 344, 355, 367, 376, 382, 401, 408, 413, 419, 422, 438, 485, 485, 510, 514, 515, 518, 533, 533, 539, 551, 631, 631, 672, 694], "ζ = 1/4*": [52, 53, 69, 89, 102, 106, 109, 117, 128, 129, 132, 139, 166, 176, 180, 184, 185, 186, 198, 217, 221, 233, 246, 271, 273, 276, 286, 290, 291, 304, 308, 316, 321, 335, 337, 341, 344, 367, 379, 385, 394, 402, 407, 416, 435, 452, 485, 488, 509, 510, 512, 520, 530, 531, 544, 550, 641, 646, 671, 691], "ζ = 1/2": [84, 84, 88, 88, 100, 100, 115, 115, 124, 124, 129, 129, 179, 179, 198, 198, 203, 203, 210, 210, 223, 223, 266, 266, 273, 273, 283, 283, 291, 291, 314, 314, 330, 330, 338, 338, 357, 357, 385, 385, 394, 394, 401, 401, 461, 461, 485, 485, 508, 508, 515, 515, 528, 528, 550, 550, 660, 660, 675, 675]}, "(0, 0, ζ)": {"ζ = 0": [0, 0, 0, 82, 85, 103, 113, 118, 130, 136, 139, 140, 158, 163, 169, 177, 179, 181, 182, 195, 223, 251, 253, 266, 269, 273, 276, 296, 297, 308, 308, 309, 320, 325, 337, 342, 355, 362, 371, 382, 401, 413, 415, 418, 422, 455, 483, 485, 510, 514, 515, 519, 525, 533, 539, 551, 631, 632, 672, 694], "ζ = 1/4*": [39, 39, 68, 80, 89, 100, 116, 119, 126, 133, 135, 137, 158, 169, 171, 171, 173, 181, 185, 204, 230, 233, 257, 266, 269, 273, 275, 293, 295, 304, 307, 316, 321, 321, 330, 339, 359, 365, 366, 380, 401, 405, 416, 420, 437, 465, 478, 483, 513, 514, 514, 520, 524, 531, 540, 549, 637, 638, 677, 693], "ζ = 1/2": [66, 66, 72, 72, 113, 113, 118, 118, 125, 125, 129, 129, 154, 154, 173, 173, 181, 181, 200, 200, 222, 222, 265, 265, 270, 270, 288, 288, 296, 296, 306, 306, 320, 320, 334, 334, 361, 361, 373, 373, 401, 401, 418, 418, 461, 461, 477, 477, 513, 513, 520, 520, 525, 525, 544, 544, 643, 643, 687, 687]}}, "density_of_states": {"bin_width_cm-1": 40, "percent_of_modes": [0, 2, 12, 6, 8, 8, 8, 10, 9, 8, 3, 3, 8, 8, 0, 0, 5, 1]}, "mean_frequency_cm-1": 321, "mean_frequency_by_element_cm-1": {"La": 129, "Fe": 255, "Cr": 319, "O": 396}, "debye_temperature_of_the_mean_frequency_K": 615, "widest_gap_cm-1": 80, "branch_groups": [{"branches": 12, "range_cm-1": [0, 141], "kinetic_energy_percent": {"La": 83}}, {"branches": 44, "range_cm-1": [153, 551], "kinetic_energy_percent": {"O": 71, "Cr": 13, "Fe": 12}}, {"branches": 4, "range_cm-1": [631, 694], "kinetic_energy_percent": {"O": 95}}], "zero_point_energy_meV_per_atom": 59.6, "vibrational_free_energy_meV_per_atom": {"50 K": 59, "100 K": 58, "200 K": 48, "298 K": 30, "600 K": -62, "1000 K": -240}, "vibrational_entropy_J_per_K_mol_atoms": {"50 K": 1.3, "100 K": 5.1, "200 K": 13.7, "298 K": 21.0, "600 K": 36.4, "1000 K": 48.6}, "isochoric_heat_capacity_J_per_K_mol_atoms": {"50 K": 3.1, "100 K": 8.5, "200 K": 16.3, "298 K": 20.0, "600 K": 23.5, "1000 K": 24.4}, "isochoric_specific_heat_at_298_K_J_per_g_K": 0.415, "mean_on_site_force_constant_N_per_m": {"La": 177, "Fe": 241, "Cr": 353, "O": 169}, "rms_displacement_along_one_axis_at_298_K_Å": {"La": 0.071, "Fe": 0.062, "Cr": 0.055, "O": 0.081}, "rms_displacement_along_one_axis_at_0_K_Å": {"La": 0.033, "Fe": 0.037, "Cr": 0.035, "O": 0.057}, "rms_displacement_by_axis_at_298_K_Å": {"La": {"a": 0.07, "b": 0.073, "c": 0.069}, "Fe": {"a": 0.062, "b": 0.062, "c": 0.061}, "Cr": {"a": 0.055, "b": 0.055, "c": 0.055}, "O": {"a": 0.079, "b": 0.084, "c": 0.08}}}, "ground_state": {"method": "r²SCAN+U", "program": "dft", "energy_above_hull_meV_per_atom": 9, "magnetic_order": "ferrimagnetic"}, "notes_on_the_results": {"notes": ["The optical frequencies at Γ are without the shift of the longitudinal modes, which takes none above the highest.", "The zone's boundary is listed only where a wave doubles the cell. The softest mode there has 77% of its kinetic energy on La and 13% on O, and moves the atoms mostly along b. La moves furthest."]}, "run_times": {"this_property": ["r²SCAN+U single point, 145 runs (spin-polarised): from 27 s (20 atoms, 128 k-points) to 2.4 min (40 atoms, 64 k-points) on 16 vCPUs (AMD EPYC), summing to 3.6 h.", "PBEsol+U single point (20 atoms, 36 k-points, spin-polarised): 18 s on 4 vCPUs (AMD EPYC).", "PBEsol+U single point (20 atoms, 150 k-points, spin-polarised): 13 s on 16 vCPUs (AMD EPYC).", "PBEsol+U relaxation (20 atoms, 36 k-points, spin-polarised, 5 steps): 16 s on 16 vCPUs (AMD EPYC).", "PBEsol+U single point with band energies, 3 runs (20 atoms, 150 k-points, spin-polarised): from 16 s (bands at 17 k-points) to 26 s (bands at 95 k-points) on 16 vCPUs (AMD EPYC), summing to 64 s.", "PBEsol+U DFPT permittivity and Born charges with their ground state (20 atoms, 72 k-points, further k-points of its own for the field's response, spin-polarised): 61 s on 16 vCPUs (AMD EPYC).", "phonopy, phonon spectrum and thermal properties from given force constants (20 atoms): 6 s on 4 vCPUs (AMD EPYC).", "phonopy, phonon density of states from given force constants (20 atoms): 3 s on 4 vCPUs (AMD EPYC).", "phonopy, phonon dispersion from given force constants (20 atoms): 2 s on 4 vCPUs (AMD EPYC).", "Together these used 58 vCPU-hours."]}}